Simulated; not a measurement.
{"formula": "Sc6Rh5In", "space_group": "Immm", "property": "electric field gradients and quadrupole couplings", "method": {"name": "r²SCAN", "program": "dft", "known_error": "In our tests on 74 crystals, 83 quadrupole couplings of various elements lay typically 10% from the measured ones, and within 25% four times in five, though small ones can be far off."}, "notes": ["Spin–orbit coupling is left out, which can move the gradients at and beside In. In our tests it moved some heavy elements' by next to nothing, and Bi's in Bi₂Se₃ by over half."], "caution": "Some of these results are doubtful; see the notes after them.", "values": {"sites": null}, "structure": {"cell": {"a": 4.613, "b": 6.552, "c": 13.867}, "sites": [["Sc", "4g", 0, 0.2332, 0], ["Sc", "8l", 0, 0.2574, 0.3274], ["Rh", "2b", 0, 0.5, 0.5], ["Rh", "4i", 0, 0, 0.1672], ["Rh", "4j", 0.5, 0, 0.3358], ["In", "2c", 0.5, 0.5, 0]], "relaxed_in": "r²SCAN", "starting_structure": "a calculated one from the Alexandria database"}, "ground_state": {"method": "r²SCAN", "program": "dft", "energy_above_hull_meV_per_atom": 71, "magnetic_order": "none"}, "notes_on_the_results": {"notes": ["The gradients are for atoms at rest. Vzz is the tensor's principal value of largest size, in 10²¹ V/m², and η its asymmetry. C_Q is the size of eQVzz/h, for ¹¹⁵In, which has spin 9/2 and Q = +772 mb (Stone, IAEA, INDC(NDS)-0833, 2021). A site's number counts its element's sites in the structure's order. None is given as a value, since a gradient at In didn't settle.", "The gradient at In didn't settle, since its Vzz of about −0.98 changes by 0.26 on a coarser mesh of k-points.", "Vzz at other sites: Sc1 −0.86, Sc2 +0.87, Rh1 +2.46, Rh2 −0.31, Rh3 +1.16.", "At another element's site that isn't called unsure, a coarser mesh of k-points may change the gradient by up to a quarter, or by 0.04 × 10²¹ V/m² where it is small."]}, "run_times": {"this_property": ["r²SCAN single point with electric field gradients, 2 runs (12 atoms): 9 s (432 k-points) and 15 s (960 k-points) on 16 vCPUs (AMD EPYC)."]}}